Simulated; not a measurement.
{"formula": "LiAg2PS4", "space_group": "I-42m", "property": "point defect", "of": {"defect": "Cd on Ag's site"}, "method": {"name": "HSE06 supercell at one k-point, with the atoms held where r²SCAN left them after a search in PBEsol, and corrected for its size", "program": "VASP 6.6.1, with our DFT code for the band gap and the permittivities, and pydefect 0.10.1 for the correction"}, "notes": ["Charges from +1 to −1 were calculated, in a supercell of 48 atoms whose images lie 10.4 Å apart. There, at one mean-value k-point, away from Γ, VASP relaxed twelve defect structures with PBEsol, and then, with r²SCAN, the best at each charge that the defect held. A relaxation stops, often at its first step in the second functional, once it is predicted to gain under 4 meV more in the first or 8 meV in the second, and that gain is counted. One that runs out of steps may have up to 50 meV left. The size correction (after Kumagai and Oba) uses a static permittivity of 8.2 to 8.6 by axis.", "Only the nearest neighbours are listed, so longer bonds may be left out.", "The remaining notes are on the crystal's structure and ground state.", "r²SCAN puts Cu's and Ag's filled d levels too high, so such a compound's gap is typically 0.6 to 1.1 eV too narrow, and can close."], "caution": "Some of these results are doubtful; see the notes after them.", "structure": {"cell": {"a": 5.605, "c": 10.832}, "sites": [["Li", "2a", 0, 0, 0], ["Ag", "4d", 0, 0.5, 0.25], ["P", "2b", 0, 0, 0.5], ["S", "8i", 0.2147, 0.2147, 0.393]], "relaxed_in": "r²SCAN", "starting_structure": "a calculated one from the Open Quantum Materials Database"}, "values": {"host_band_gap_eV": 2.76, "stable_charges": null, "transition_levels": [{"charges": "+1/-1", "above_valence_band_eV": null, "below_conduction_band_eV": null}]}, "ground_state": {"method": "r²SCAN", "program": "our DFT code", "energy_above_hull_meV_per_atom": 22, "magnetic_order": "none"}, "notes_on_the_results": {"notes": ["VASP then ran HSE06 on four of the defect's structures and on the perfect cell, with the atoms held. Those are the states that were stable in r²SCAN or might become so, and the hybrid hasn't tested any other charge. The valence-band top is the perfect cell's highest level, moved by r²SCAN's step from its k-point to the true top, and the gap of 2.8 eV is HSE06's by our DFT code.", "As the Fermi level rises through the gap, the defect's charge seems to go from +1 to −1. (+1/−1) isn't settled: at a charge of 0, the study in r²SCAN, with self-interaction taken out, traps its electron, and the hybrid binds it less than that study does, and by under 0.6 eV if at all, on a structure from that study. Whatever that state's energy, the charges +1 and −1 cross 2.08 eV above the valence-band top and 0.68 eV below the conduction-band bottom, so the donor level is at least that deep. The charge of −1 may not be stable at all, since the state at a charge of 0 may lie lower.", "Counting from the valence-band top, the study from r²SCAN's energies, in the same gap, has (+1/0) at 1.97 eV; (0/−1) at 2.03 eV. That study's energy at a charge of 0 isn't plain r²SCAN's, whose self-interaction tends to spread a carrier. The trapped electron's energy is taken from its orbital, as calculated in the same structure without that carrier. Not all of that study's levels are settled.", "At a charge of +1, it has 4 S at 2.54 Å, where Ag had 4 S at 2.53 Å. At a charge of −1, it has 4 S at 2.37 to 2.63 Å, where Ag had 4 S at 2.53 Å, and lies 0.4 Å off the site, and one S atom has moved 1.2 Å off its site.", "With self-interaction taken out, the study in r²SCAN traps an electron 0.79 eV from the conduction-band bottom, at a charge of 0. Methods can differ by half an eV or more on such a carrier, even on one structure.", "These further numbers aren't settled. A state at a charge of 0 isn't counted, since a carrier is bound less than in r²SCAN with its self-interaction taken out. If it is counted, then by HSE06's own states, at +1, 0 and −1, the metastable (+1/0) lies 0.43 eV below the conduction-band bottom.", "HSE06 often makes so wide a gap too narrow, by a few tenths of an eV or, in the widest, by over 2 eV, so levels may lie further from one edge or both than is given, and one just inside the true gap may be missed."], "on_the_method": {"known_error": "Twenty donors' levels were 0.13 eV from measured ones on average, but the eight deeper than 0.1 eV were 0.3 off and the worst 1.2."}}, "run_times": {"this_property": ["Our DFT code, r²SCAN single point (8 atoms, 75 k-points): 4 s on 4 vCPUs (AMD EPYC).", "Our DFT code, HSE06 single point with band energies (8 atoms, 75 k-points, bands at 3 k-points): 31 s on 16 vCPUs (AMD EPYC).", "Our DFT code, r²SCAN single point with band energies (8 atoms, 5×5×5 k-mesh, bands at 4 k-points): 5 s on 4 vCPUs (AMD EPYC).", "Our DFT code, r²SCAN DFPT Γ-point phonons, permittivity and Born charges with their ground state (8 atoms, 5×5×5 k-mesh, further k-points of its own for the field's response): 17 s on 16 vCPUs (AMD EPYC).", "pydefect, finite-size charge corrections, 17 runs: 1 to 3 s each on 4 vCPUs (AMD EPYC), summing to 41 s.", "Its runs, timed or not, include those on the perfect crystal, and the semilocal search for the defect's structures."]}}